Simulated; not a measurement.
{"formula": "BaTiO3", "space_group": "P4mm", "property": "the elastic constants, and the bulk, shear and Young's moduli, in a hybrid", "method": {"name": "small strains in a hybrid, starting from the crystal as relaxed in B3LYP", "program": "dft", "run_in": "B3LYP", "as_run": ["There are no elastic constants in B3LYP. A strained cell's energy doesn't fit a stress that is linear in the strain, as happens near an instability. That was in r²SCAN at the hybrid's lattice, where the cells are first relaxed, so none was run in the hybrid."], "in_general": "The crystal is strained slightly along each independent direction, in the hybrid that relaxed it and its own magnetic order. Each cell's atoms are relaxed on a coarse k-mesh, and r²SCAN's change of stress on a fine one corrects for that, except in a magnetic or correlated insulator, or where a strain nearly closes r²SCAN's gap. The moduli are Hill's means at 0 K. The DFT code relaxes the crystal and each strained cell's atoms, and gives the stresses. Our own scripts combine them and fit the constants."}, "values": {"bulk_modulus_in_GPa": null, "shear_modulus_in_GPa": null, "Young's_modulus_in_GPa": null}, "structure": {"cell": {"a": 3.96, "c": 4.343}, "sites": [["Ba", "1a", 0, 0, 0], ["Ti", "1b", 0.5, 0.5, 0.4857], ["O", "1b", 0.5, 0.5, 0.0767], ["O", "2c", 0.5, 0, 0.5449]], "relaxed_in": "B3LYP", "starting_structure": "a measured one from the Crystallography Open Database"}, "notes_on_the_results": {"notes": ["There are no elastic constants in B3LYP. A strained cell's energy doesn't fit a stress that is linear in the strain, as happens near an instability. That was in r²SCAN at the hybrid's lattice, where the cells are first relaxed, so none was run in the hybrid."]}, "run_times": {"this_calculation": ["r²SCAN relaxation in a fixed cell for the elastic constants, 5 runs (5 atoms, 250 k-points): from 7 s (4 steps) to 23 s (7 steps) on 4 vCPUs, summing to 64 s."]}}